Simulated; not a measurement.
{"material": "amorphous Dy₀.₈Hf₀.₂O₁.₆ on 4H-SiC", "family": "amorphous insulators on GaN and silicon carbide", "design": {"channel": "4H-SiC", "host": "Dy", "guest": "Hf", "share": 0.2, "nitrogen": 0}, "what": "one cell of amorphous Dy₀.₈Hf₀.₂O₁.₆", "formula": "Dy32Hf8O64", "method": "Quenched from the melt with the learned potential PET-MAD, which also gave the vibrations, and relaxed with its cell in r²SCAN (our DFT code). The gap with vibrations is from one snapshot, so its difference from the gap at rest is noisy. A gap is at Γ. It passes over one filled level for every 20 anions, and up to as many empty ones that are spread over fewer than ten atoms. The optical permittivity is from r²SCAN in VASP.", "check_against_measurements": {"summary": "Barriers for holes were compared with 18 photoemission values from three groups, mostly of simple oxides on GaN. A change of insulator within one group's values was 0.63 eV off, against 1.03 eV for predicting no change, but among the metal oxides alone it was hardly better than predicting no change. Barriers for electrons failed the same check (1.6 eV off, no better than no change), and oxynitrides, the interface's own dipole and the other properties are unchecked.", "properties": {"barrier for holes": {"bar": "missed, with an error in a change of 0.63 eV, where 0.5 was allowed and predicting no change gives 1.03", "least_change_taken_as_resolved": "0.65 eV"}}, "failed": {"barrier for electrons": "an error in a change of 1.63 eV, against a bar of 0.50 and 1.60 for predicting no change"}}, "known_limit": "Against 12 measured cases on GaN and SiC, ten of this method's conduction edges were within about 0.8 eV, as often high as low. MgO's was about 3 eV too low, and that of an oxide of Al and Ti 1.5 eV too high. So a change in the barrier for electrons between insulators was no better than predicting none. Where our DFT code holds a lanthanide's 4f shell in the core, it uses pslibrary's PAW files with an added f projector. That projector was set by agreement with VASP, so a repeat in VASP isn't wholly independent.", "caveats": ["The learned potential treated Dy as Y. DFT has Dy with its 4f shell in the core, so the edges leave out any 4f levels.", "By our own rule, a cell is partly crystallised if its cations' strongest Bragg peak is over half a perfect crystal's. Glassy ones have 0.15 to 0.4 of it, and some lie between.", "The hybrid's gaps of these glasses can miss those of real films by about 2 eV either way. Silica's is 9.9 eV against a measured 8.9 (Afanas'ev and Stesmans, 2000), and MgO's barriers on GaN are 2.3 eV for holes and 0.1 for electrons, against a measured 1.2 and 2.8 (Supardan and colleagues, 2019)."], "quench_ps": 14.1, "partly_crystallised": false, "density_g_cm3": 8.727, "optical_permittivity_zz": 3.964, "gap_ev": {"r2scan": 4.405, "hse06": 5.42, "dielectric_dependent_pbe0": 6.178, "dielectric_dependent_pbe0_with_vibrations": 5.971}, "cations": {"Dy": {"anions_around": 6.656, "median_bond_angstrom": 2.289}, "Hf": {"anions_around": 6.375, "median_bond_angstrom": 2.113}}, "largest_force_left_ev_angstrom": 0.043, "structure_from_learned_potential": {"lattice_angstrom": [[11.458, 0.0, 0.0], [0.0, 11.458, 0.0], [0.0, 0.0, 11.458]], "sites_fractional": [["O", 0.4619, 0.8387, 0.0528], ["O", 0.2525, 0.0346, 0.091], ["Dy", 0.9021, 0.4133, 0.6589], ["O", 0.9393, 0.0237, 0.8796], ["Dy", 0.0249, 0.9064, 0.7567], ["Hf", 0.5452, 0.3931, 0.0172], ["O", 0.5003, 0.2824, 0.6309], ["O", 0.472, 0.0287, 0.2226], ["Hf", 0.2839, 0.7065, 0.3618], ["O", 0.4999, 0.2106, 0.0421], ["O", 0.1959, 0.3995, 0.1035], ["Hf", 0.3575, 0.3706, 0.7844], ["Dy", 0.6755, 0.1862, 0.4912], ["O", 0.3259, 0.2172, 0.2598], ["O", 0.8514, 0.2022, 0.3887], ["Dy", 0.5794, 0.8974, 0.7296], ["Dy", 0.5351, 0.9293, 0.3845], ["O", 0.3877, 0.8944, 0.6829], ["Dy", 0.4882, 0.6802, 0.5787], ["O", 0.9936, 0.533, 0.9532], ["Dy", 0.8391, 0.1291, 0.7465], ["Hf", 0.318, 0.5327, 0.06], ["Dy", 0.8399, 0.8668, 0.9732], ["Dy", 0.0986, 0.6323, 0.8283], ["O", 0.7616, 0.8719, 0.784], ["Dy", 0.3133, 0.0015, 0.8201], ["O", 0.9193, 0.1226, 0.1122], ["O", 0.713, 0.4108, 0.0458], ["Hf", 0.6087, 0.4318, 0.6669], ["O", 0.6777, 0.1566, 0.1754], ["O", 0.6023, 0.3178, 0.3635], ["Hf", 0.057, 0.3726, 0.9794], ["O", 0.5482, 0.3712, 0.8345], ["Dy", 0.3045, 0.226, 0.0563], ["O", 0.3026, 0.6848, 0.5448], ["O", 0.8433, 0.7063, 0.6153], ["Dy", 0.2782, 0.0231, 0.2869], ["Dy", 0.2382, 0.8935, 0.5629], ["O", 0.4709, 0.3813, 0.1816], ["O", 0.8982, 0.5638, 0.2584], ["O", 0.9279, 0.0023, 0.6117], ["Dy", 0.7938, 0.8867, 0.5418], ["Dy", 0.0288, 0.1334, 0.471], ["O", 0.9412, 0.3669, 0.1159], ["Dy", 0.9212, 0.3728, 0.3231], ["O", 0.5985, 0.7033, 0.7437], ["O", 0.2392, 0.6537, 0.9705], ["Dy", 0.021, 0.6695, 0.5295], ["O", 0.1152, 0.7673, 0.6709], ["O", 0.7053, 0.8974, 0.11], ["O", 0.3544, 0.4089, 0.4328], ["O", 0.4619, 0.6827, 0.3802], ["Dy", 0.275, 0.8301, 0.0499], ["Dy", 0.3593, 0.2284, 0.5022], ["O", 0.3181, 0.5757, 0.2285], ["O", 0.5036, 0.008, 0.8681], ["O", 0.0105, 0.0059, 0.3221], ["O", 0.609, 0.5321, 0.5181], ["O", 0.8774, 0.7779, 0.3996], ["Dy", 0.5134, 0.4976, 0.3329], ["O", 0.4999, 0.12, 0.4239], ["O", 0.4181, 0.5054, 0.6825], ["O", 0.2164, 0.8129, 0.2253], ["Dy", 0.8476, 0.5432, 0.0801], ["Dy", 0.5588, 0.1766, 0.7919], ["O", 0.7329, 0.3032, 0.6442], ["O", 0.7144, 0.0014, 0.4062], ["O", 0.6557, 0.6071, 0.2431], ["O", 0.1614, 0.5629, 0.4053], ["O", 0.6654, 0.068, 0.6585], ["Dy", 0.7739, 0.6171, 0.3973], ["O", 0.4915, 0.5649, 0.0333], ["Dy", 0.1268, 0.2238, 0.7585], ["Dy", 0.0631, 0.0374, 0.0292], ["O", 0.1388, 0.2057, 0.9578], ["Dy", 0.8251, 0.0522, 0.2566], ["O", 0.0645, 0.5305, 0.6597], ["Dy", 0.2218, 0.4027, 0.2969], ["O", 0.6034, 0.8343, 0.5398], ["O", 0.8829, 0.4815, 0.4817], ["O", 0.3498, 0.195, 0.8234], ["Dy", 0.8057, 0.2403, 0.0287], ["O", 0.1721, 0.9028, 0.9037], ["O", 0.9405, 0.2941, 0.8643], ["Dy", 0.5629, 0.0141, 0.0546], ["O", 0.9437, 0.745, 0.8456], ["O", 0.7502, 0.6853, 0.973], ["O", 0.0837, 0.3031, 0.3773], ["O", 0.9817, 0.2368, 0.6364], ["Hf", 0.771, 0.6866, 0.7771], ["O", 0.9837, 0.8689, 0.095], ["O", 0.2521, 0.3167, 0.6423], ["Dy", 0.6007, 0.7154, 0.0928], ["O", 0.7527, 0.5105, 0.744], ["O", 0.7136, 0.1483, 0.8944], ["Dy", 0.0214, 0.8246, 0.2765], ["O", 0.2221, 0.0857, 0.4652], ["O", 0.3677, 0.3923, 0.9616], ["O", 0.1293, 0.7953, 0.4327], ["Hf", 0.5203, 0.212, 0.2479], ["O", 0.3498, 0.885, 0.4043], ["O", 0.1675, 0.0393, 0.701], ["Dy", 0.2438, 0.5021, 0.57], ["O", 0.1834, 0.4149, 0.8399]]}, "structure_after_r2scan": {"lattice_angstrom": [[11.482, -0.424, 0.279], [-0.424, 11.29, 0.074], [0.279, 0.074, 11.254]], "sites_fractional": [["O", 0.4758, 0.8318, 0.0653], ["O", 0.26, 0.0269, 0.0682], ["Dy", 0.9068, 0.4111, 0.6862], ["O", 0.9595, 0.0371, 0.8619], ["Dy", 0.9979, 0.9056, 0.7319], ["Hf", 0.5556, 0.4025, 0.0131], ["O", 0.4942, 0.278, 0.6389], ["O", 0.4593, 0.0316, 0.2157], ["Hf", 0.2859, 0.7032, 0.3566], ["O", 0.5086, 0.2156, 0.0328], ["O", 0.1993, 0.4044, 0.1053], ["Hf", 0.3582, 0.3635, 0.782], ["Dy", 0.6749, 0.1836, 0.4843], ["O", 0.3196, 0.2133, 0.2568], ["O", 0.8651, 0.1968, 0.3832], ["Dy", 0.5646, 0.8969, 0.7354], ["Dy", 0.5286, 0.9228, 0.3683], ["O", 0.3787, 0.8989, 0.686], ["Dy", 0.4891, 0.6743, 0.5729], ["O", 0.0059, 0.5447, 0.9674], ["Dy", 0.8279, 0.1185, 0.7451], ["Hf", 0.3297, 0.5383, 0.0533], ["Dy", 0.8287, 0.8912, 0.9773], ["Dy", 0.1028, 0.6748, 0.8447], ["O", 0.7643, 0.8888, 0.7749], ["Dy", 0.2957, 0.9968, 0.824], ["O", 0.8864, 0.0756, 0.0817], ["O", 0.7239, 0.4155, 0.0349], ["Hf", 0.6171, 0.4304, 0.6616], ["O", 0.6759, 0.1556, 0.1827], ["O", 0.6048, 0.3215, 0.3666], ["Hf", 0.061, 0.3811, 0.9882], ["O", 0.5546, 0.3764, 0.8304], ["Dy", 0.3046, 0.2246, 0.0503], ["O", 0.3046, 0.6815, 0.5407], ["O", 0.847, 0.7223, 0.6028], ["Dy", 0.2576, 0.0157, 0.2809], ["Dy", 0.2382, 0.8945, 0.5612], ["O", 0.4782, 0.3804, 0.1837], ["O", 0.9279, 0.5996, 0.2666], ["O", 0.917, 0.0103, 0.5929], ["Dy", 0.7752, 0.8915, 0.5371], ["Dy", 0.0307, 0.141, 0.4749], ["O", 0.9356, 0.3692, 0.1318], ["Dy", 0.9344, 0.381, 0.3352], ["O", 0.5962, 0.7044, 0.7401], ["O", 0.2586, 0.6558, 0.9609], ["Dy", 0.027, 0.6559, 0.538], ["O", 0.1128, 0.7748, 0.6694], ["O", 0.6994, 0.9014, 0.1362], ["O", 0.3619, 0.4087, 0.4373], ["O", 0.4781, 0.6997, 0.3607], ["Dy", 0.2937, 0.8309, 0.0449], ["Dy", 0.36, 0.2235, 0.5042], ["O", 0.3304, 0.5764, 0.2264], ["O", 0.4844, 0.0009, 0.8782], ["O", 0.0485, 0.0042, 0.2605], ["O", 0.6178, 0.5409, 0.5116], ["O", 0.8478, 0.8204, 0.3671], ["Dy", 0.5255, 0.4951, 0.3337], ["O", 0.4966, 0.1168, 0.4209], ["O", 0.4172, 0.5041, 0.6773], ["O", 0.2148, 0.796, 0.2135], ["Dy", 0.851, 0.5602, 0.0892], ["Dy", 0.5537, 0.1766, 0.8059], ["O", 0.7329, 0.3046, 0.6442], ["O", 0.7026, 0.009, 0.4055], ["O", 0.6863, 0.5909, 0.2427], ["O", 0.1663, 0.5535, 0.4089], ["O", 0.6541, 0.0701, 0.6624], ["Dy", 0.786, 0.6273, 0.4033], ["O", 0.5059, 0.5708, 0.0347], ["Dy", 0.1093, 0.2103, 0.7776], ["Dy", 0.0633, 0.0182, 0.043], ["O", 0.1221, 0.2038, 0.9834], ["Dy", 0.8318, 0.0199, 0.2584], ["O", 0.0699, 0.5338, 0.6781], ["Dy", 0.2384, 0.3977, 0.2962], ["O", 0.5846, 0.8451, 0.5422], ["O", 0.8922, 0.4918, 0.4941], ["O", 0.3443, 0.1898, 0.8412], ["Dy", 0.804, 0.2367, 0.039], ["O", 0.1601, 0.8706, 0.9076], ["O", 0.9387, 0.3042, 0.8721], ["Dy", 0.5671, 0.0165, 0.0559], ["O", 0.9297, 0.7506, 0.8422], ["O", 0.7402, 0.6979, 0.9763], ["O", 0.089, 0.3114, 0.3885], ["O", 0.9795, 0.2373, 0.643], ["Hf", 0.7644, 0.6943, 0.7808], ["O", 0.9611, 0.8388, 0.0872], ["O", 0.2484, 0.3017, 0.6469], ["Dy", 0.6051, 0.7185, 0.1199], ["O", 0.7556, 0.5183, 0.744], ["O", 0.7086, 0.1292, 0.9057], ["Dy", 0.0177, 0.7956, 0.2624], ["O", 0.2149, 0.0801, 0.4632], ["O", 0.3766, 0.397, 0.9597], ["O", 0.1234, 0.7901, 0.4262], ["Hf", 0.5202, 0.2105, 0.247], ["O", 0.3416, 0.8838, 0.393], ["O", 0.1624, 0.0349, 0.7008], ["Dy", 0.2388, 0.4914, 0.5783], ["O", 0.1883, 0.3979, 0.8445]]}, "run_times": ["r²SCAN and HSE06 on the channel's crystal in our DFT code (8 atoms): 8 s on 16 vCPUs (Intel Xeon).", "melt, quench and vibrations of the glass with PET-MAD, 6 runs (104 atoms): 1,430 to 1,929 s each on 4 vCPUs (AMD EPYC).", "r²SCAN relaxation of the glass in our DFT code, 6 runs (104 atoms): 166 to 786 s each on 16 vCPUs (AMD EPYC, Intel Xeon).", "levels of the glass in our DFT code, once with HSE06 and twice with dielectric-dependent PBE0, 6 runs (104 atoms): 301 to 602 s each on 16 vCPUs (AMD EPYC, Intel Xeon).", "melt and quench of the insulator on the channel with PET-MAD, 10 runs (271 atoms): 616 to 1,399 s each on 16 vCPUs (AMD EPYC, Intel Xeon).", "r²SCAN relaxation of the stack in our DFT code, 10 runs (367 atoms): 161 to 451 s each on 16 vCPUs (AMD EPYC)."]}